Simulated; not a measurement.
{"formula": "CrMn", "space_group": "Imma", "property": "altermagnetism and spin splitting", "method": {"name": "r²SCAN", "program": "dft", "known_error": "Its classing of a given order agreed with a second analysis for all 137 antiferromagnets in our tests, so it is as sure as the calculated order and structure."}, "notes": ["In the calculated order, spins are opposed in all of the Mn–Mn pairs at 2.63 Å and in all of the Cr–Mn pairs at 2.64 Å. The real crystal's pattern can be another.", "The remaining notes are on the crystal's structure and ground state.", "r²SCAN puts the magnetic metals Cr, Fe and Co too low in energy beside many of their compounds, so one that has been made can seem unstable, most of all where that element is among its competing phases.", "r²SCAN can give a metal moments that are too large, or that the real one lacks, and can choose the wrong order.", "r²SCAN's large moments on Cr or Mn made several metals' volumes over 5% too large in our tests."], "values": {"is_altermagnet": false, "largest_spin_moment_within_a_sphere_μB": 3.69}, "structure": {"cell": {"a": 2.975, "b": 4.364, "c": 8.779}, "sites": [["Cr", "4e", 0, 0.25, 0.1246], ["Mn", "4e", 0, 0.25, 0.6264]], "relaxed_in": "r²SCAN", "starting_structure": "a calculated one from the Alexandria database"}, "ground_state": {"method": "r²SCAN", "program": "dft", "energy_above_hull_meV_per_atom": 22, "magnetic_order": "antiferromagnetic"}, "notes_on_the_results": {"notes": ["It isn't an altermagnet, since a translation takes one spin's atoms to the other's, which makes the two spins' bands the same at every k-point. None of the orders that were searched is one."]}}